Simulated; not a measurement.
{"formula": "Mg2GaNbN4", "space_group": "Pmn2_1", "property": "elastic stiffness", "method": {"name": "r²SCAN, from the stresses under strains of about 1% with the atoms relaxed, at 0 K", "program": "dft", "known_error": "In our tests of r²SCAN on semiconductors and insulators without moments, the bulk modulus was typically 6% from the measured one (167 crystals), and the shear modulus 4%, mostly too high (57)."}, "notes": ["The constants are the independent ones, in Voigt's notation, with x along a and y in the plane of a and b.", "The first three moduli are a polycrystal's, as Hill's means of Reuss's and Voigt's bounds, and they give the sound speeds and the Debye temperature. The hydrostatic bulk modulus is a single crystal's, in the limit of zero pressure. The minimum conductivity is Cahill's estimate of what vibrations alone would carry in the same solid fully disordered, at high temperature, and isn't the crystal's.", "An elastically stable crystal can still have unstable vibrations.", "The remaining notes are on the crystal's structure and ground state.", "The gap in r²SCAN is typically 20 to 30% too narrow, by our tests."], "structure": {"cell": {"a": 6.632, "b": 5.84, "c": 5.222}, "sites": [["Mg", "4b", 0.2498, 0.1668, 0], ["Ga", "2a", 0, 0.333, 0.4939], ["Nb", "2a", 0, 0.6601, 0.9944], ["N", "2a", 0, 0.3489, 0.1196], ["N", "2a", 0, 0.6484, 0.6242], ["N", "4b", 0.249, 0.8201, 0.0956]], "relaxed_in": "r²SCAN", "starting_structure": "a calculated one from the Alexandria database"}, "values": {"bulk_modulus_GPa": 147, "shear_modulus_GPa": 66.2, "young_modulus_GPa": 173, "poisson_ratio": 0.3, "elastically_stable": true, "elastic_constants_GPa": {"C11": 265, "C12": 111, "C13": 103, "C22": 248, "C23": 104, "C33": 190, "C44": 73.1, "C55": 74.1, "C66": 58.6}, "density_g_per_cm3": 4.39, "hydrostatic_bulk_modulus_GPa": 145, "bulk_modulus_bounds_GPa": [145, 149], "shear_modulus_bounds_GPa": [65.5, 66.9], "universal_anisotropy_index": 0.13, "bulk_over_shear_modulus": 2.22, "young_moduli_along_x_y_z_GPa": [194, 177, 132], "linear_compressibilities_along_x_y_z_per_TPa": [1.69, 1.89, 3.31], "longitudinal_sound_speed_km_per_s": 7.32, "transverse_sound_speed_km_per_s": 3.88, "mean_sound_speed_km_per_s": 4.34, "debye_temperature_K": 555, "minimum_lattice_thermal_conductivity_W_per_m_K": 1.5}, "ground_state": {"method": "r²SCAN", "program": "dft", "energy_above_hull_meV_per_atom": 60, "magnetic_order": "none"}, "run_times": {"this_property": ["r²SCAN relaxation in a fixed cell for the elastic constants, 7 runs (16 atoms, 96 k-points): from 12 s (2 steps) to 35 s (5 steps) on 16 vCPUs (Intel Xeon), summing to 3.1 min."]}}